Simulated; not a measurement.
{"fragment": "SiCl4", "formula": "SiCl4", "covered_by": "CH2CHCH2*, 3 in the cell, or 2.9 a nm²", "face": "δ-Ni₂Si(100)", "about": "Part of a network of reactions for the thermal atomic layer deposition of Ni2Si on itself. The slab was cut from the crystal at rev-vdW-DF2's lattice (a = 5.016, b = 3.715, c = 7.040 Å), and is 6.9 Å thick, with its lowest 44% of atoms held and Ni outermost. In rev-vdW-DF2 it had the lowest surface energy, by only 1 to 3%, of 57 endings of 9 low-index faces that aren't polar, each in its smallest cell, at chemical potentials midway between those of the film's equilibria with its two neighbouring solids. In rev-vdW-DF2's tests of this slab with Cl, CO and an adatom, a finer k-mesh than the energies' moved an energy of adsorption by up to 0.007 eV (0.5%), a wider cell (where the site was the same) by 0.009 eV (0.7%), and more held layers by 0.07 eV (5.0%), where the percentages are of those energies' mean size. The film is taken to be this form of the crystal, though it may grow in another, or be amorphous.", "method": "Plane-wave PAW DFT in our DFT code. rev-vdW-DF2 made the structures and vibrations, from starts that learned potentials proposed, and r²SCAN+rVV10, optB88-vdW and RPBE are single points on those structures. optB88-vdW is close kin to rev-vdW-DF2, so their agreement shows little. RPBE has no dispersion, so it binds large fragments too weakly, to the slab and to each other. A star marks what is adsorbed. Energies are electronic, with no zero-point energy unless they say so. PET-MAD ran with D3 dispersion. The slab is Ni48Si24, with its lowest 32 atoms held, in a cell of 1.05 nm² by 25 Å, with a dipole correction. Its k-mesh is 2×2 shifted for structures and 3×3 for energies, which are extrapolated from a Gaussian smearing of 0.2 eV. Each energy had a search for lower electronic states. rev-vdW-DF2's also tested for a magnet, and the other methods have spin only where it found one. In a bond or a structure the slab's atoms are marked (s) and the layer's (l), and z is from the slab's highest atom under the layer alone. Atoms count as bonded within 1.22 times the sum of their covalent radii plus 0.1 Å, and hollows of different stacking aren't told apart. Wavenumbers are with the slab held still, so by the reduced mass the stretch of a bond to one of its atoms is too low, by up to about half where that atom is much the lighter. The layer is held still too, so the stretch of a heavy atom's bond to one of its light atoms can be several times too low. The layer's copies are spectators, and whatever the equation names is added to them. Every structure has that same count, which stay whole on the slab but are arranged anew, and its energy is taken against the layer alone, as its own search arranged it, which needn't be the lowest way. What is added can squeeze the spectators into the rest of a small cell, which can cost more than on a wide face at this coverage. Only a metal atom that is added, bare or in a complex, may bond to spectators, and not if one of its ligands is their like. Any other bond to one counts as another species, and so as another step. Whether such a layer would form, or last at a process's temperature, isn't tested here.", "the_layer_alone_in_rev-vdW-DF2": {"copies_by_their_bonds": {"C to 1 Ni (×3)": 3}}, "known_errors": ["Against 9 binding energies of H, O and small molecules on Ru, Rh and Ir, derived from measurements, the mean absolute error was 0.33 eV (29% of the mean size) in rev-vdW-DF2, 0.49 (43%) in r²SCAN+rVV10, 0.33 (29%) in optB88-vdW and 0.29 (25%) in RPBE. In rev-vdW-DF2, all of them were too strong. RPBE's error is mostly that of NH₃ and two alkanes, which it binds too weakly or not at all. In rev-vdW-DF2, 7 differences between them of over 0.2 eV (0.61 on average) were 25% off, and 100% had the right sign. So rev-vdW-DF2 missed our pass mark (0.2 eV and 25%, with differences under 50% off and 85% right in sign). Trends between faces are barely tested. No measured case had a halogen, a precursor or a large ligand, or was on Mo or a compound.", "That check is of clean faces. Among spectators only two values were checked, water's binding among O on Ru and CO's barrier to burning among O on Rh (with 0.44 of a layer, against the measured 0.5), and the mean absolute error was 0.18 eV (20% of the mean size) in rev-vdW-DF2, 0.33 (37%) in r²SCAN+rVV10, 0.18 (21%) in optB88-vdW and 0.27 (30%) in RPBE. These are too few for a pass.", "A lower arrangement may exist. A fragment that is no step's reactant has seldom had such a start.", "Of 161 random states and tops on covered faces, a search twice as long from another seed found one lower by over 0.1 eV for 29 (18%), by 1.12 eV at most, and only a higher one for 25. It found one for 1 of the 2 that had none.", "In 14 random cases with no spin in the narrower cells, VASP's r²SCAN+rVV10 gave the saddles' heights over their two ends within 0.008 eV of this program's on average (1.0% of their mean size), and 0.04 eV at worst."], "search": "The learned potential PET-MAD relaxed 56 starts, and then 32 changes to the lowest. The starts brought the free molecule down onto the layer or into a hole in it, or took its poses from the clean face, so a lower form may lie behind a barrier. Another learned potential relaxed the lowest again. DFT relaxed 4 of the proposed structures.", "reaction": "SiCl4(g) → SiCl4*", "its_energy_eV": {"covered": {"rev-vdW-DF2": -0.48, "r²SCAN+rVV10": -0.51, "optB88-vdW": -0.65, "RPBE": 0.31, "range": "0.96 eV, 197% of their mean size (0.17 eV without RPBE)", "signs": "differ, but only by RPBE's"}, "clean": {"rev-vdW-DF2": -0.95, "r²SCAN+rVV10": -1.14, "optB88-vdW": -0.99, "RPBE": 0.09}}, "rise_from_the_clean_face_eV": {"rev-vdW-DF2": 0.46, "r²SCAN+rVV10": 0.63, "optB88-vdW": 0.33, "RPBE": 0.23, "range": "0.40 eV, 97% of their mean size (0.30 eV without RPBE)", "signs": "agree"}, "in_rev-vdW-DF2": {"bonded": "it lies clear of the slab", "bonded_on_the_clean_face": "Cl to 1 Ni (×2)", "bonds_to_the_slab_Å": "none, and the nearest contact is 3.64 Å", "own_bonds_Å": {"Cl1–Si2": 2.04, "Si2–Cl3": 2.04, "Si2–Cl4": 2.04, "Si2–Cl5": 2.04}, "bader_charge_e": -0.03, "bader_charges_e": {"Cl1": -0.72, "Si2": 2.86, "Cl3": -0.73, "Cl4": -0.72, "Cl5": -0.72}, "work_function_eV": {"the_layer_alone": 4.24, "with_it": 4.26}, "wavenumbers_cm-1": "19 21 25 31 36 51 140 142 207 207 208 391 577 584 587", "to_the_nearest_spectators_Å": ["Cl3–H(l) 2.92", "Cl3–H(l) 2.93", "Cl5–H(l) 3.10"], "structure_Å": "Cl1 0.00 0.00 5.17; Si2 -0.93 -1.52 4.17; Cl3 -1.46 -0.89 2.31; Cl4 -2.59 -2.09 5.20; Cl5 0.34 -3.10 4.00; H(l) -4.20 -1.89 2.33; H(l) -1.25 2.03 2.42; H(l) 2.07 -1.13 2.35"}, "notes": ["SiCl4* is bound differently on the clean face (Cl to 1 Ni (×2)), so the two faces' values are of unlike states."], "run_times": ["a search for a fragment's layers with the learned potential PET-MAD (152 atoms): 7,235 s on 16 vCPUs (AMD EPYC).", "anneals by molecular dynamics, and relaxations with a learned potential, and not DFT (96 atoms): 108 s on one shared H100.", "relaxations with a learned potential, and not DFT, 2 runs (96 to 101 atoms): 2 s each on one shared H100.", "rev-vdW-DF2 relaxation of a slab in our DFT code, 8 runs (96 to 101 atoms): 113 to 288 s each on 16 vCPUs (AMD EPYC, Intel Xeon).", "rev-vdW-DF2 single point on a slab in our DFT code, with a search for lower electronic states, 3 runs (96 to 101 atoms): 38 to 431 s each on 16 vCPUs (AMD EPYC).", "a search for a fragment's poses with the learned potential PET-MAD (77 atoms): 363 s on 16 vCPUs (AMD EPYC).", "a search for a fragment's poses among spectators with the learned potential PET-MAD (101 atoms): 671 s on 16 vCPUs (Intel Xeon).", "r²SCAN+rVV10 single point on a slab in our DFT code, with a search for lower electronic states, 2 runs (96 to 101 atoms): 183 to 470 s each on 16 vCPUs (AMD EPYC, Intel Xeon).", "optB88-vdW single point on a slab in our DFT code, with a search for lower electronic states, 2 runs (96 to 101 atoms): 59 to 65 s each on 16 vCPUs (AMD EPYC).", "RPBE single point on a slab in our DFT code, with a search for lower electronic states, 2 runs (96 to 101 atoms): 63 to 107 s each on 16 vCPUs (AMD EPYC, Intel Xeon).", "rev-vdW-DF2 force constants of an adsorbate by finite differences in our DFT code (101 atoms): 658 s on 16 vCPUs (AMD EPYC)."]}